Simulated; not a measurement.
{"material": "amorphous SiO₂/largely crystalline HfO₂ with an oxide layer of 75% Sr and 25% Tc", "family": "dipole layers between amorphous silica and largely crystalline hafnia", "design": {"dopant": "Tc", "codopant": "Sr", "share": 75}, "added_cations_1e14_per_cm2": {"Sr": 5.44, "Tc": 1.81}, "method": "Learned potentials made this structure. NEP89 quenched the two films, and PET-MAD relaxed them, and then, with every mass set to 25 u, melted the middle of the stack at 5000 K, held it at 3200 K for 4.5 ps, cooled it to 1400 K in 9 ps and then to 100 K, and relaxed it. r²SCAN at 500 eV (PAW, Γ point, dipole correction) then relaxed it for up to 12 steps, towards 0.12 eV/Å. Atoms tagged 0 stayed where the potentials put them, and those tagged 2 moved as one body. The undoped stacks' and crystalline oxides' values were calculated beforehand in the DFT code, with the same PAW files. A threshold shift is the vacuum step of a blank, which is the same stack with a layer of HfO₂, less this stack's. In trials with Tc alone, no chain of bonds joined the silica to the hafnia in 8 of 11 cells. The shift of such a cell is that of two separate faces with the oxide between them, and not of a bonded gate stack.", "check_against_measurements": "This method missed its check: for six elements, differences between mean shifts were 0.32 V off, where 0.25 was allowed and predicting no change gives 0.44. That supports a large change's direction, and not its size. The other quantities are unchecked. Measured with Sr alone, in other stacks: the most negative of five caps of unknown dose (Kirsch et al., Applied Physics Letters, 2008), whose shifts were 0.25 to 0.6 V in size (Sivasubramani et al., VLSI Symposium 2007). No measured shift was compared for Tc.", "limits": "There is no silicon channel, gate metal or fixed charge, and the layer was put at the interface by hand. The potentials have no explicit long-range electrostatics. PET-MAD's energies favour large dipoles more than r²SCAN's do, so it probably exaggerates differences between layers. The slab's free faces can set its gap. The melt's height is fixed by an assumed volume for each oxide, which the added thickness mostly repeats.", "note": "This is one small glass. Its step scatters from glass to glass by 0.6 to 1.2 V, depending on the layer, so only the mean of many is a prediction. A state's shares are as the DFT code divides it among the atoms, and another division would give other shares.", "zero_of_the_shifts": "The blank only adds HfO₂ to HfO₂, which should shift nothing, yet its vacuum step lies 0.26 ± 0.05 V from that of the stack with no layer, for an unknown cause. So the zero of these shifts is unsure by about that much, and those from the blank were mostly more negative than the measured ones.", "threshold_shift_of_all_cells_V": {"mean": -0.883, "standard_error": 0.09, "cells": 110, "mean_from_the_stack_with_no_layer": -0.602}, "r2SCAN": {"vacuum_step_hafnia_less_silica_eV": -0.234, "slab_gap_eV": 0.908, "highest_filled_state_shares": {"Si": 0.0, "O": 0.95, "Hf": 0.04, "Sr": 0.0, "Tc": 0.0}, "lowest_empty_state_shares": {"Si": 0.0, "O": 0.48, "Hf": 0.01, "Sr": 0.01, "Tc": 0.5}, "threshold_shift_V": -0.617, "largest_force_left_eV_per_angstrom": 0.118, "dopants": {"Sr": {"effective_coordination_number": 6.1, "oxygen_bond_angstrom": 2.575, "share_of_its_oxygens_on_Si": 0.38, "share_of_its_oxygens_on_Hf": 0.53}, "Tc": {"effective_coordination_number": 3.98, "oxygen_bond_angstrom": 1.721, "share_of_its_oxygens_on_Si": 0.0, "share_of_its_oxygens_on_Hf": 0.38}}, "Si_O_Si_bridges": 44, "oxygens_on_one_Si": 8, "O_O_bonds": 0}, "structure_from_the_learned_potentials": {"cell_angstrom": [10.5, 10.5, 30.0], "elements": "Si O Si O O O O O O Si O O O O Si Si O Si O Si O O O O Si O Si Si O O Si O O Si Si Si O O O Si O Si O O O Si Si Si Si O O O O O O O O O O O Si Si O O Si O O Si O O O O O O O Hf Hf O O Hf O O O Hf O O Hf O Hf O O Hf O Hf O O Hf Hf O O Hf O O Hf O O O O Hf Hf Hf O O O O O Hf O Hf O O O O O O O O Hf Hf O O O Hf Hf Hf O O O O O O Hf Hf O O O O Sr O O O Tc O O O Sr Sr O O O Sr Tc O Sr Sr", "tags": "000101000011010100011110011110011111011001010010000110010001110111100011112121111121212121212111112212112121222211122122222112111221221212221222111111111111111111111", "positions_angstrom": [[9.522, 5.212, 6.499], [1.116, 10.161, 7.709], [8.882, 2.516, 6.492], [2.749, 9.315, 11.853], [2.77, 6.05, 5.666], [9.015, 5.03, 12.802], [8.828, 3.955, 5.715], [6.67, 3.954, 9.065], [2.35, 8.626, 5.784], [1.227, 9.735, 6.12], [0.777, 5.639, 12.166], [6.766, 5.704, 11.71], [7.623, 1.512, 6.225], [4.468, 8.287, 10.154], [9.323, 7.994, 6.439], [3.431, 4.507, 9.197], [2.025, 3.406, 5.404], [4.542, 7.228, 8.95], [2.175, 1.933, 7.455], [2.57, 0.332, 11.302], [9.074, 1.196, 10.529], [0.727, 1.885, 9.502], [0.981, 0.59, 11.698], [5.944, 7.46, 8.131], [6.15, 8.318, 6.751], [3.574, 1.294, 12.081], [8.274, 5.511, 11.387], [9.908, 7.663, 9.561], [2.746, 0.346, 9.688], [8.635, 5.38, 7.866], [1.447, 2.0, 5.997], [7.327, 9.9, 10.943], [5.823, 2.327, 11.083], [7.582, 9.945, 12.575], [0.01, 4.363, 12.896], [0.029, 1.755, 10.965], [1.71, 0.561, 5.277], [4.146, 3.106, 9.449], [4.799, 7.967, 12.86], [3.375, 7.465, 6.235], [9.518, 6.581, 5.656], [4.722, 2.48, 12.324], [7.717, 8.217, 6.331], [4.442, 5.726, 9.501], [3.365, 7.484, 7.86], [2.111, 4.739, 6.38], [1.68, 6.029, 10.916], [8.258, 4.146, 8.842], [6.875, 0.624, 7.391], [3.033, 4.495, 7.676], [9.944, 7.774, 7.945], [3.951, 3.823, 12.706], [0.101, 3.021, 11.943], [5.924, 9.937, 6.843], [8.842, 2.826, 8.09], [9.696, 9.231, 10.027], [4.935, 7.755, 5.78], [0.576, 4.932, 6.879], [10.242, 9.147, 5.75], [0.906, 7.216, 10.074], [8.485, 10.339, 9.862], [5.716, 2.704, 9.499], [5.98, 1.523, 8.383], [8.93, 6.849, 10.564], [3.85, 8.092, 11.636], [8.828, 4.355, 10.322], [6.424, 9.806, 13.744], [1.67, 0.915, 8.607], [10.326, 1.927, 6.12], [8.086, 10.448, 8.236], [2.078, 4.743, 10.056], [2.926, 6.756, 11.61], [3.502, 6.522, 18.757], [7.288, 9.011, 19.31], [1.458, 4.708, 24.719], [1.431, 10.4, 19.115], [8.463, 6.153, 23.189], [2.04, 8.835, 20.085], [5.491, 2.089, 13.7], [10.258, 5.386, 20.41], [1.834, 8.458, 14.574], [6.384, 6.231, 18.72], [6.706, 2.317, 22.713], [10.089, 2.079, 20.523], [1.451, 2.264, 24.656], [2.421, 4.213, 17.074], [3.207, 3.56, 24.295], [1.624, 6.117, 21.03], [6.708, 3.567, 24.299], [1.409, 0.982, 21.039], [4.961, 9.958, 24.715], [3.181, 2.107, 20.528], [10.205, 7.56, 22.698], [3.422, 7.563, 20.573], [8.333, 0.931, 21.072], [6.659, 7.585, 15.878], [6.39, 10.035, 17.503], [6.896, 1.131, 14.695], [6.711, 10.287, 22.902], [8.464, 9.965, 24.713], [6.564, 10.49, 20.526], [3.211, 5.031, 22.903], [5.07, 6.201, 21.112], [6.685, 7.286, 20.332], [10.207, 10.286, 22.892], [4.855, 8.778, 17.47], [3.206, 2.31, 22.707], [3.893, 6.622, 15.655], [4.961, 0.902, 23.193], [10.211, 8.814, 24.281], [1.459, 0.898, 23.181], [10.2, 2.314, 22.702], [2.916, 1.092, 18.847], [0.468, 5.641, 18.622], [8.452, 6.324, 20.953], [8.459, 2.272, 24.665], [4.961, 6.149, 23.192], [6.332, 0.947, 18.853], [3.212, 8.812, 24.285], [6.721, 7.565, 22.707], [3.214, 7.558, 22.703], [3.213, 10.283, 22.895], [4.955, 4.71, 24.723], [10.309, 10.444, 14.642], [4.922, 1.141, 21.101], [1.46, 7.517, 24.651], [3.963, 3.731, 19.787], [8.169, 8.525, 15.093], [5.046, 6.83, 17.203], [8.47, 7.521, 24.664], [6.71, 5.038, 22.91], [0.671, 4.16, 14.33], [8.459, 0.906, 23.187], [1.46, 6.144, 23.185], [2.404, 4.772, 18.909], [4.954, 2.267, 24.669], [9.977, 7.956, 15.497], [4.966, 7.518, 24.662], [8.46, 4.715, 24.72], [10.21, 5.032, 22.899], [5.135, 8.771, 20.638], [6.716, 8.815, 24.291], [10.206, 3.561, 24.291], [1.462, 9.958, 24.706], [1.238, 3.477, 20.178], [8.806, 5.302, 16.439], [7.865, 2.859, 15.463], [4.323, 9.114, 14.911], [6.032, 4.878, 16.146], [1.008, 9.366, 17.282], [9.07, 3.761, 20.35], [1.019, 9.673, 15.547], [7.472, 3.526, 18.137], [2.283, 0.392, 15.492], [10.258, 0.936, 18.952], [5.252, 5.725, 13.533], [2.735, 2.958, 15.051], [8.518, 8.67, 13.036], [8.192, 0.846, 13.109], [7.93, 10.206, 16.115], [0.321, 8.506, 12.506], [7.556, 4.169, 16.582], [5.506, 0.608, 16.056], [6.44, 3.826, 20.478], [0.908, 6.004, 16.141]]}, "structure_after_r2SCAN": {"cell_angstrom": [10.5, 10.5, 30.0], "elements": "Si O Si O O O O O O Si O O O O Si Si O Si O Si O O O O Si O Si Si O O Si O O Si Si Si O O O Si O Si O O O Si Si Si Si O O O O O O O O O O O Si Si O O Si O O Si O O O O O O O Hf Hf O O Hf O O O Hf O O Hf O Hf O O Hf O Hf O O Hf Hf O O Hf O O Hf O O O O Hf Hf Hf O O O O O Hf O Hf O O O O O O O O Hf Hf O O O Hf Hf Hf O O O O O O Hf Hf O O O O Sr O O O Tc O O O Sr Sr O O O Sr Tc O Sr Sr", "tags": "000101000011010100011110011110011111011001010010000110010001110111100011112121111121212121212111112212112121222211122122222112111221221212221222111111111111111111111", "positions_angstrom": [[9.522, 5.212, 6.499], [1.116, 10.161, 7.709], [8.882, 2.516, 6.492], [2.752, 9.306, 11.842], [2.77, 6.05, 5.666], [9.014, 5.035, 12.781], [8.828, 3.955, 5.715], [6.67, 3.954, 9.065], [2.35, 8.626, 5.784], [1.227, 9.735, 6.12], [0.767, 5.642, 12.124], [6.784, 5.715, 11.608], [7.623, 1.512, 6.225], [4.451, 8.303, 10.131], [9.323, 7.994, 6.439], [3.44, 4.501, 9.194], [2.025, 3.406, 5.404], [4.542, 7.228, 8.95], [2.175, 1.933, 7.455], [2.586, 0.327, 11.293], [9.086, 1.2, 10.496], [0.732, 1.893, 9.49], [1.009, 0.611, 11.686], [5.944, 7.46, 8.131], [6.15, 8.318, 6.751], [3.622, 1.251, 12.083], [8.302, 5.525, 11.352], [9.944, 7.68, 9.556], [2.758, 0.356, 9.679], [8.635, 5.38, 7.866], [1.447, 2.0, 5.997], [7.327, 9.881, 10.86], [5.86, 2.282, 11.053], [7.641, 9.885, 12.473], [0.009, 4.364, 12.865], [0.037, 1.75, 10.955], [1.71, 0.561, 5.277], [4.158, 3.104, 9.45], [4.851, 7.953, 12.792], [3.375, 7.465, 6.235], [9.518, 6.581, 5.656], [4.784, 2.428, 12.306], [7.717, 8.217, 6.331], [4.441, 5.727, 9.503], [3.365, 7.484, 7.86], [2.111, 4.739, 6.38], [1.694, 6.022, 10.889], [8.258, 4.146, 8.842], [6.875, 0.624, 7.391], [3.033, 4.495, 7.676], [9.944, 7.774, 7.945], [4.016, 3.776, 12.668], [0.091, 3.029, 11.912], [5.924, 9.937, 6.843], [8.842, 2.826, 8.09], [9.736, 9.246, 10.009], [4.935, 7.755, 5.78], [0.576, 4.932, 6.879], [10.242, 9.147, 5.75], [0.947, 7.216, 10.037], [8.515, 10.339, 9.834], [5.725, 2.699, 9.49], [5.98, 1.523, 8.383], [8.984, 6.852, 10.552], [3.853, 8.092, 11.616], [8.857, 4.361, 10.304], [6.52, 9.751, 13.664], [1.67, 0.915, 8.607], [10.326, 1.927, 6.12], [8.086, 10.448, 8.236], [2.09, 4.72, 10.057], [2.922, 6.755, 11.608], [3.685, 6.44, 18.565], [7.503, 8.912, 19.119], [1.662, 4.63, 24.485], [1.605, 10.344, 18.932], [8.668, 6.075, 22.955], [2.23, 8.737, 19.822], [5.591, 2.045, 13.656], [10.435, 5.309, 20.226], [2.029, 8.434, 14.5], [6.597, 6.14, 18.504], [6.91, 2.239, 22.479], [10.266, 2.012, 20.289], [1.656, 2.186, 24.422], [2.552, 4.208, 16.919], [3.411, 3.482, 24.062], [1.856, 6.027, 20.786], [6.912, 3.489, 24.066], [1.6, 0.882, 20.792], [5.165, 9.88, 24.482], [3.386, 2.015, 20.293], [10.409, 7.482, 22.464], [3.62, 7.508, 20.366], [8.549, 0.849, 20.84], [6.83, 7.575, 15.809], [6.605, 9.876, 17.345], [7.035, 1.086, 14.61], [6.915, 10.209, 22.668], [8.668, 9.887, 24.48], [6.77, 10.411, 20.322], [3.415, 4.953, 22.67], [5.269, 6.113, 20.877], [6.882, 7.195, 20.131], [10.412, 10.208, 22.658], [4.998, 8.688, 17.352], [3.41, 2.232, 22.474], [4.062, 6.595, 15.491], [5.166, 0.823, 22.96], [10.415, 8.736, 24.048], [1.663, 0.82, 22.947], [10.404, 2.236, 22.468], [3.104, 0.991, 18.609], [0.612, 5.587, 18.443], [8.636, 6.24, 20.74], [8.664, 2.194, 24.431], [5.166, 6.071, 22.958], [6.561, 0.833, 18.632], [3.417, 8.734, 24.052], [6.926, 7.487, 22.473], [3.419, 7.48, 22.469], [3.417, 10.205, 22.661], [5.159, 4.632, 24.49], [10.469, 10.4, 14.486], [5.126, 1.073, 20.859], [1.665, 7.439, 24.417], [4.148, 3.636, 19.543], [8.296, 8.468, 14.922], [5.174, 6.745, 17.079], [8.675, 7.443, 24.43], [6.914, 4.959, 22.676], [0.702, 4.16, 14.277], [8.663, 0.827, 22.953], [1.664, 6.066, 22.951], [2.571, 4.711, 18.771], [5.158, 2.189, 24.435], [10.149, 7.906, 15.154], [5.17, 7.44, 24.428], [8.664, 4.637, 24.486], [10.414, 4.953, 22.666], [5.34, 8.695, 20.424], [6.92, 8.737, 24.058], [10.411, 3.483, 24.058], [1.666, 9.88, 24.472], [1.43, 3.403, 20.006], [8.925, 5.289, 16.292], [8.037, 2.837, 15.294], [4.463, 9.08, 14.856], [6.155, 4.823, 15.957], [1.012, 9.281, 17.1], [9.245, 3.687, 20.104], [1.191, 9.664, 15.404], [7.6, 3.459, 17.939], [2.424, 0.39, 15.431], [10.465, 0.929, 18.684], [5.311, 5.699, 13.457], [2.819, 2.974, 14.944], [8.569, 8.594, 12.866], [8.296, 0.766, 13.01], [8.129, 10.146, 15.95], [0.385, 8.36, 12.542], [7.687, 4.142, 16.406], [5.683, 0.508, 15.944], [6.622, 3.753, 20.286], [1.009, 5.984, 16.056]]}, "run_times": ["melt and quench of 2 cells with the learned potential PET-MAD, 64 runs (165 atoms): 2,570 to 5,866 s each on 4 vCPUs (AMD EPYC, Intel Xeon).", "r²SCAN relaxation, 127 runs (165 atoms): 171 to 1,228 s each on 16 vCPUs (AMD EPYC, Intel Xeon).", "HSE06 single point, 4 runs (165 atoms): 699 to 2,235 s each on 16 vCPUs (AMD EPYC, Intel Xeon)."]}